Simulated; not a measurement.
{"formula": "Na2Pb3NpS6", "space_group": "C2/m", "property": "magnetic ordering temperature, exchange couplings and magnons", "method": {"name": "r²SCAN+rVV10 fit to collinear orders' energies, with a classical Monte Carlo", "program": "The DFT code and UppASD 6.0.2", "known_error": "Our tests had too few crystals with such spins to give its error."}, "notes": ["The couplings are from the energies of collinear orders, with the relaxed crystal held. 10 runs were made, in cells of up to 24 atoms. The k-meshes have 18 to 24 points.", "The Curie–Weiss temperature is much rougher than an ordering temperature, and can have the wrong sign where couplings compete.", "With the same couplings, quantum spins S would have mean-field and Curie–Weiss temperatures (S + 1)/S times as large as these classical ones.", "The remaining notes are on the crystal's structure and ground state.", "A partly filled 5f shell has several states in r²SCAN, and a calculation can end in one that is up to 0.1 eV per atom above the lowest, with another gap and another ranking of the magnetic orders.", "The ground state's moments on neptunium are the spins alone, without the orbital moments that spin–orbit coupling brings. The real moments on neptunium, and their order, may be quite different, or they may vanish.", "r²SCAN puts the filled 5f levels of neptunium too high and the empty ones too low, so the real gap may be much wider than r²SCAN's.", "r²SCAN+rVV10 can choose the wrong magnetic order, or give one to a crystal that really has none."], "caution": "Some of these results are doubtful; see the notes after them.", "structure": {"cell": {"a": 7.096, "b": 12.208, "c": 7.159, "beta": 108.64}, "sites": [["Na", "4g", 0, 0.1669, 0], ["Pb", "2c", 0, 0, 0.5], ["Pb", "4h", 0, 0.333, 0.5], ["Np", "2b", 0, 0.5, 0], ["S", "4i", 0.2693, 0, 0.2457], ["S", "8j", 0.2329, 0.3449, 0.2275]], "relaxed_in": "r²SCAN+rVV10", "starting_structure": "a calculated one from the Alexandria database"}, "values": {"neel_temperature_K": null}, "ground_state": {"method": "r²SCAN+rVV10", "program": "dft", "energy_above_hull_meV_per_atom": 6, "magnetic_order": "antiferromagnetic"}, "notes_on_the_results": {"notes": ["Because of the f moments of Np, none of the figures below is given as a value.", "They are fitted to E = −Σ J e·e over pairs of unit vectors, so a positive J favours parallel spins. There are 5 couplings, out to 9.2 Å, which take in those of longer bonds. They have as many terms as there are energies, so nothing tests the fit. The spins are Np 3.0 μB, by the orders' net moments. Spin–orbit coupling is left out, and the functional describes the f moments of Np badly, so what follows may be far from the truth.", "The chief couplings in meV, each with the first atom's number of such neighbours and how their spins lie: Np–Np −0.13 (4 at 7.06 Å, opposed), −0.02 (2 at 7.10 Å, parallel), −0.52 (2 at 7.16 Å, opposed), −0.89 (2 at 8.31 Å, opposed), +0.18 (4 at 9.21 Å, parallel).", "All of one atom's couplings add up to: Np +4.00 meV. In such a sum each counts as positive where it favours this order. In the model, parallel spins lie 3.3 meV per spin above this order, with the structure held.", "In the model this order is stable against every small turn, so no spiral, canting or other order lies lower.", "In a classical Monte Carlo (UppASD) it orders at 11 K, against 15 K in mean field. The order's stiffness depends on distant couplings, which stand in for all longer ones, so the Monte Carlo's figure is rough. The Curie–Weiss temperature is −10 K for these classical spins.", "Magnons, by UppASD's linear spin-wave theory without anisotropy: their band is 3.1 meV wide, and long waves travel at 2.5 km/s in the fastest direction and 1.1 in the slowest. But the long waves depend too much on distant couplings for that to be given as a value."]}, "run_times": {"this_property": ["r²SCAN+rVV10 single point, 10 runs (24 atoms, spin-polarised): from 28 s (18 k-points) to 8.9 min (24 k-points) on 16 vCPUs, summing to 19 min.", "UppASD, classical Heisenberg Monte Carlo temperature scan with the model's ground state and spin waves (2 spins and 14 couplings per cell, supercells of some thousands of spins): 17 s on 16 vCPUs (AMD EPYC).", "Together these used 5.2 vCPU-hours."]}}